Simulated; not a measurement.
{"formula": "Ta3WSeS7", "space_group": "R3m", "property": "magnetic ground state among collinear orders", "method": {"name": "r²SCAN+rVV10", "program": "dft", "known_error": "On metals with no moment on V to Ni or in an f shell in our tests, it told rightly whether a magnet has a net moment or is an antiferromagnet in 4 of 7, gave moments to 7 of 18 that have no magnetic order, and made weak magnets' moments several times too large. Its competing phases and elements may have used any of our builds. Put on one zero, their energies agreed within 0.13 meV per atom in nine of ten, but about one magnetic run in fifty ended in another state."}, "notes": ["The moments are spins alone, and a site's is that within a sphere whose radius is about 0.4 of its atom's shortest bond.", "A label such as Ta1 counts that element's sites, in the structure's order.", "The values with spin–orbit coupling rest on a further run, with no atom moved and the spins started along c. All the others leave it out."], "caution": "Some of these results are doubtful; see the notes after them.", "structure": {"cell": {"a": 3.305, "c": 74.24}, "sites": [["Ta", "3a", 0, 0, 0], ["Ta", "3a", 0, 0, 0.2503], ["Ta", "3a", 0, 0, 0.5007], ["W", "3a", 0, 0, 0.7483], ["Se", "3a", 0, 0, 0.4376], ["S", "3a", 0, 0, 0.1463], ["S", "3a", 0, 0, 0.1884], ["S", "3a", 0, 0, 0.3948], ["S", "3a", 0, 0, 0.6456], ["S", "3a", 0, 0, 0.6877], ["S", "3a", 0, 0, 0.8959], ["S", "3a", 0, 0, 0.938]], "relaxed_in": "r²SCAN+rVV10", "starting_structure": "a calculated one, made by putting other elements into a structure from the Materials Project or the Crystallography Open Database and relaxing it with the learned potential PET-OMat"}, "values": {"magnetic_order": "ferromagnetic", "kind_of_order_is_decided_in_this_method": false, "net_moment_μB_per_formula_unit": 1.93, "magnetisation_T": 0.096, "site_moments_μB": {"Ta1": 0.29, "Ta2": 0.3, "Ta3": 0.27}, "spin_polarisation_at_fermi_level_percent": -50, "with_spin_orbit": {"sizes_of_spin_moments_μB": {"Ta": 0.19}, "net_spin_moment_μB_per_formula_unit": 1.31}, "without_it_on_the_same_k_points": {"sizes_of_spin_moments_μB": {"Ta": 0.23}, "net_spin_moment_μB_per_formula_unit": 1.6}, "list_of_orders": [{"order": "parallel spins", "energy_meV_per_magnetic_atom": 0}, {"order": "spins opposed in none of the Ta2–Ta3 pairs at 6.45 Å, none of the Ta1–Ta2 pairs at 6.45 Å and all of the Ta1–Ta3 pairs at 12.57 Å", "energy_meV_per_magnetic_atom": 0.1}, {"order": "spins opposed in all of the Ta2–Ta3 pairs at 6.45 Å, none of the Ta1–Ta2 pairs at 6.45 Å and none of the Ta1–Ta3 pairs at 12.57 Å", "energy_meV_per_magnetic_atom": 0.2}]}, "ground_state": {"method": "r²SCAN+rVV10", "program": "dft", "energy_above_hull_meV_per_atom": 13}, "notes_on_the_results": {"notes": ["By their coarse meshes of k-points, the list's energies can be several meV off.", "The polarisation is averaged over about 0.1 eV, and is negative since it favours the minority spin.", "The crystal's relaxation moved far from the starting structure.", "The magnetic order is undecided, since the lowest states are too close to rank with confidence. One of them has opposed spins and no net moment, and the values are for another. DFT often gives a metal weak moments that the real one lacks, so this one's may not be real.", "No state is clearly lower than this one, of those found from 22 collinear starts. The list's distances and energies, per Ta, are from rougher runs with fewer k-points, on the structure relaxed from parallel spins. With the two compared states relaxed and with the full k-points, the best other state lies 0.1 meV per Ta higher. The list leaves out further states, from +0.3 up. One rougher run, whose opposed spins are slight within the atomic spheres, ended 2.9 meV per Ta above parallel spins, and isn't counted among the other states."]}}